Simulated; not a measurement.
{"formula": "EuCdGeSe4", "space_group": "Ama2", "property": "relaxed structure and ground state", "method": {"name": "HSEsol", "program": "our DFT code", "in_general": "The crystal is relaxed with density functional theory in our DFT code, a plane-wave PAW code, using HSEsol, a hybrid of PBEsol with a quarter of exact exchange at short range, with spin. DFT starts from a learned potential's guess (PET-MAD or PET-OMat) where that lies near the starting structure, and from the starting structure too where the guess goes far. A few collinear magnetic orders are tried wherever a moment survives, and the relaxation keeps the starting symmetry unless such an order lowers it. All this is at 0 K, for perfectly ordered crystals, without zero-point energy, spin–orbit coupling, a Hubbard U or long-range dispersion forces. Here r²SCAN relaxes each crystal first and searches its magnetic orders. HSEsol then relaxes it again on a coarser k-mesh, and its energy is corrected to the usual mesh by the change that r²SCAN shows between the two. In HSE06, where we tested it, that leaves an error of about 2 meV per atom in an insulator, and up to 20 in a metal. Where both functionals give a crystal no moments and a gap of over 0.15 eV, and r²SCAN shows that the coarser mesh displaces its structure, that is corrected in the same way.", "caveats": ["With divalent europium a hybrid's gap can depend on the code. In HSE06, on the same structures of 18 such crystals, VASP's gap was 6 to about 75% narrower than that of our DFT code, with a median of 13%. The difference was mostly about 0.2 eV, so it matters most in narrow gaps. Our DFT code is probably nearer to HSE06's own result, since its all-electron and PAW gaps agreed within 3% in three such crystals, though no independent code has confirmed that.", "HSEsol keeps HSE06's screening length, which HSE06's authors chose partly by its agreement with 13 solids' measured band gaps, and this crystal may have been among them."]}, "notes": ["Eu's 4f electrons are in the valence. Functionals often place such levels poorly, and we haven't tested HSEsol on them."], "values": {"volume_Å3_per_atom": 26.8, "density_g_per_cm3": 5.78, "formation_energy_eV_per_atom": -1.022, "band_gap_eV": 1.64, "least_direct_gap_eV": 1.64, "magnetic_order": "antiferromagnetic", "net_spin_moment_μB_per_formula_unit": 0.0, "largest_atomic_spin_moment_μB": 6.93}, "structure": {"cell": {"a": 10.709, "b": 10.58, "c": 6.622}, "sites": [["Eu", "4a", 0, 0, 0], ["Cd", "4b", 0.25, 0.1628, 0.4367], ["Ge", "4b", 0.25, 0.28, 0.9881], ["Se", "4b", 0.25, 0.0876, 0.8047], ["Se", "4b", 0.25, 0.4356, 0.7408], ["Se", "8c", 0.0747, 0.2682, 0.2032]], "relaxed_in": "HSEsol", "starting_structure": "a measured one from the Crystallography Open Database", "before_relaxation": {"space_group": "Ama2", "cell": {"a": 10.752, "b": 10.627, "c": 6.674}, "sites": [["Eu", "4a", 0, 0, 0], ["Cd", "4b", 0.25, 0.1682, 0.4393], ["Ge", "4b", 0.25, 0.2798, 0.9868], ["Se", "4b", 0.25, 0.0885, 0.8016], ["Se", "4b", 0.25, 0.4365, 0.7431], ["Se", "8c", 0.0749, 0.2696, 0.2008]]}}, "measured": ["The calculation began from the structure of COD 7701945 (Xing et al., Dalton Transactions, 2019, doi:10.1039/C9DT03755A)."], "notes_on_the_results": {"notes": ["Relaxed EuCdGeSe₄: space group Ama2, 14 atoms in the primitive cell, 26.80 Å³ per atom, 5.78 g/cm³", "Neighbours: Eu has 8 Se (2 at 3.11, 2 at 3.19 and 4 at 3.24 Å). Cd has 5 Se (4 at 2.56 to 2.73 and 1 at 3.52 Å) and 1 Ge at 3.22 Å [2 more Se at 3.97 Å]. Ge has 4 Se (1 at 2.32, 2 at 2.36 and 1 at 2.37 Å) [GeSe₄ tetrahedron, angles 104 to 118°]. Se1 has 1 Ge at 2.37 Å, 1 Cd at 2.56 Å (Ge–Se–Cd 103°) and 2 Eu at 3.11 Å. Se2 has 1 Ge at 2.32 Å, 2 Cd at 2.73 and 3.52 Å and 2 Eu at 3.19 Å. Se3 has 1 Ge at 2.36 Å, 1 Cd at 2.68 Å (Ge–Se–Cd 79°) and 2 Eu at 3.24 Å. The shortest Eu–Ge distance is 3.99 Å.", "Formation energy: −1.022 eV per atom, from distorted bcc Eu (space group Cmme, antiferromagnetic in the lowest state that our search found in HSEsol), hcp Cd (space group P6_3/mmc), Ge (space group Fd-3m) and trigonal Se (space group P3_121).", "Magnetism: antiferromagnetic, with no net moment. Spins are opposed in half of the Eu–Eu pairs at 5.35 Å and in all at 6.24 Å. The spins form (120) layers 2.4 Å apart, two up and two down. The pairs that Se bridges at over 140° are Eu–Se–Eu at 6.24 Å (149°), all opposed. The moments within atomic spheres, whose radii are about 0.4 of each atom's shortest bond and so grow with it, are Eu ±6.93 μB. r²SCAN searched the magnetic orders from nine collinear starts, and its best with opposed spins was then relaxed in HSEsol, as were parallel spins. In HSEsol it lies 0.5 meV per Eu below them, which is too little to rank them. In r²SCAN itself, the best order with opposed spins lies 1.8 meV per Eu below parallel spins.", "r²SCAN had relaxed the crystal to 27.53 Å³ per atom.", "Band gap (HSEsol): 1.64 eV, direct. That is in the zone of the magnetic cell, which is twice as large as the crystal's primitive cell and folds its bands. On this structure r²SCAN's gap is 0.21 eV, and direct."]}, "run_times": {"this_calculation": ["The learned potential PET-OMat, first guess at the structure, which DFT may not use (14 atoms): 11 s on 4 vCPUs (AMD EPYC).", "Our DFT code, r²SCAN single point, 7 runs (spin-polarised): from 18 s (14 atoms, 32 k-points, light settings) to 2.0 min (28 atoms, 2×2×2 k-mesh) on 4 vCPUs, summing to 4.7 min.", "Our DFT code, r²SCAN single point, 12 runs (spin-polarised): from 11 s (28 atoms, 16 k-points, light settings) to 71 s (28 atoms, 48 k-points) on 16 vCPUs, summing to 6.1 min.", "Our DFT code, r²SCAN relaxation (14 atoms, 108 k-points, spin-polarised, 5 steps): 32 s on 16 vCPUs (AMD EPYC).", "Our DFT code, HSEsol single point, 2 runs (28 atoms, 2×2×2 k-mesh, spin-polarised): 13 to 16 min each on 32 vCPUs (Intel Xeon).", "Our DFT code, HSEsol single point, 2 runs (14 atoms, 16 k-points, spin-polarised): 2.9 to 4.2 min each on 16 vCPUs.", "Our DFT code, PBEsol+U single point, 2 runs (spin-polarised): 11 s (14 atoms, 12 k-points) and 25 s (28 atoms, 9 k-points) on 4 vCPUs (AMD EPYC).", "Our DFT code, HSEsol relaxation (28 atoms, 2×2×2 k-mesh, spin-polarised, 5 steps): 24 min on 32 vCPUs (AMD EPYC).", "Our DFT code, HSEsol relaxation (14 atoms, 16 k-points, spin-polarised, 5 steps): 10 min on 16 vCPUs (AMD EPYC).", "Our DFT code, r²SCAN single point with band energies, 2 runs (28 atoms, 54 k-points, spin-polarised): 38 s (bands at 5 k-points) and 1.9 min (bands at 72 k-points) on 16 vCPUs (AMD EPYC).", "Our DFT code, HSEsol single point with band energies (28 atoms, 10 k-points, bands at 1 k-point, spin-polarised): 19 min on 32 vCPUs (Intel Xeon).", "Together these used 45 vCPU-hours."]}}